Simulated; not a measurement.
{"material": "amorphous SiO₂/largely crystalline HfO₂ with an oxide layer of 50% Al and 50% Mg", "family": "dipole layers between amorphous silica and largely crystalline hafnia", "design": {"dopant": "Al", "codopant": "Mg", "share": 50}, "added_cations_1e14_per_cm2": {"Al": 3.63, "Mg": 3.63}, "method": "Learned potentials made this structure. NEP89 quenched the two films, and PET-MAD relaxed them, and then, with every mass set to 25 u, melted the middle of the stack at 5000 K, held it at 3200 K for 4.5 ps, cooled it to 1400 K in 9 ps and then to 100 K, and relaxed it. r²SCAN at 500 eV (PAW, Γ point, dipole correction) then relaxed it for up to 12 steps, towards 0.12 eV/Å. Atoms tagged 0 stayed where the potentials put them, and those tagged 2 moved as one body. The undoped stacks' and crystalline oxides' values were calculated beforehand in the DFT code, with the same PAW files. A threshold shift is the vacuum step of a blank, which is the same stack with a layer of HfO₂, less this stack's.", "check_against_measurements": "This method missed its check: for six elements, differences between mean shifts were 0.32 V off, where 0.25 was allowed and predicting no change gives 0.44. That supports a large change's direction, and not its size. The other quantities are unchecked. Measured with Al alone, in other stacks: +40 mV for each 10¹⁴/cm² (Suarez-Segovia et al., IEEE Electron Device Letters), and +0.12 V for 0.56 nm of its oxide (Zheng et al., IEEE Transactions on Electron Devices, 2022).", "limits": "There is no silicon channel, gate metal or fixed charge, and the layer was put at the interface by hand. The potentials have no explicit long-range electrostatics. PET-MAD's energies favour large dipoles more than r²SCAN's do, so it probably exaggerates differences between layers. The slab's free faces can set its gap. The melt's height is fixed by an assumed volume for each oxide, which the added thickness mostly repeats.", "note": "This is one small glass. Its step scatters from glass to glass by 0.6 to 1.2 V, depending on the layer, so only the mean of many is a prediction. A state's shares are as the DFT code divides it among the atoms, and another division would give other shares.", "zero_of_the_shifts": "The blank only adds HfO₂ to HfO₂, which should shift nothing, yet its vacuum step lies 0.26 ± 0.05 V from that of the stack with no layer, for an unknown cause. So the zero of these shifts is unsure by about that much, and those from the blank were mostly more negative than the measured ones.", "threshold_shift_of_all_cells_V": {"mean": -0.264, "standard_error": 0.083, "cells": 128, "mean_from_the_stack_with_no_layer": 0.0}, "r2SCAN": {"vacuum_step_hafnia_less_silica_eV": -2.347, "slab_gap_eV": 3.154, "highest_filled_state_shares": {"Si": 0.04, "O": 0.95, "Hf": 0.0, "Al": 0.0, "Mg": 0.01}, "lowest_empty_state_shares": {"Si": 0.0, "O": 0.39, "Hf": 0.61, "Al": 0.0, "Mg": 0.0}, "threshold_shift_V": 0.514, "largest_force_left_eV_per_angstrom": 0.066, "dopants": {"Al": {"effective_coordination_number": 4.35, "oxygen_bond_angstrom": 1.811, "share_of_its_oxygens_on_Si": 0.41, "share_of_its_oxygens_on_Hf": 0.65}, "Mg": {"effective_coordination_number": 4.17, "oxygen_bond_angstrom": 2.072, "share_of_its_oxygens_on_Si": 0.8, "share_of_its_oxygens_on_Hf": 0.33}}, "Si_O_Si_bridges": 41, "oxygens_on_one_Si": 15, "O_O_bonds": 0}, "structure_from_the_learned_potentials": {"cell_angstrom": [10.5, 10.5, 28.0], "elements": "Si O O O O Si O Si O O O O O O O O Si O O O O Si Si O Si Si Si Si O O O O O O O O O Si O O O Si Si O O O Si O Si Si Si Si O O Si O O O O O O O Si Si O O Si Si O Si O O Hf O O O Hf O O Hf O Hf Hf Hf O O O Hf Hf Hf O O O O O O O O O O O Hf O Hf Hf O O O Hf Hf O Hf O Hf O O O O O Hf Hf O O O O O Hf O O O O Hf Hf O Hf O O O O O O O Hf Hf Al O O Mg Mg Al O O O Al O O O Al O O Mg Mg", "tags": "111110011001101000000000011101110111111111001001100110110110101100000001212111111121211212121212122122221121111111212222212221112212211122221222111111111111111111", "positions_angstrom": [[1.387, 9.382, 11.148], [6.068, 3.906, 10.89], [8.024, 10.292, 12.982], [1.254, 7.928, 10.492], [4.206, 0.144, 10.356], [8.188, 0.898, 6.704], [1.486, 5.811, 5.055], [4.37, 0.617, 11.944], [10.334, 6.111, 11.617], [5.612, 6.841, 7.052], [10.018, 4.666, 8.314], [8.608, 3.612, 10.115], [6.673, 4.288, 15.587], [2.063, 1.444, 7.675], [8.667, 9.159, 10.332], [3.98, 1.221, 5.726], [5.26, 0.381, 6.297], [0.76, 6.857, 7.37], [5.217, 0.581, 7.898], [10.128, 4.132, 5.808], [8.543, 2.496, 7.031], [6.962, 6.324, 7.85], [1.515, 7.2, 5.964], [6.756, 0.891, 5.892], [4.861, 9.972, 9.006], [1.276, 6.391, 10.978], [9.707, 2.422, 10.518], [8.303, 1.572, 13.012], [9.312, 0.175, 5.73], [3.09, 1.474, 12.591], [7.8, 5.741, 11.57], [2.435, 6.023, 12.045], [3.102, 7.544, 6.178], [0.034, 9.855, 11.977], [7.571, 3.045, 12.84], [2.465, 9.339, 12.314], [6.241, 9.364, 9.592], [3.247, 1.039, 15.614], [1.574, 10.427, 9.921], [10.28, 1.642, 9.152], [6.752, 5.51, 9.203], [6.031, 3.208, 12.33], [1.259, 4.335, 5.768], [4.125, 8.691, 8.313], [1.581, 5.561, 9.648], [7.865, 5.227, 6.985], [2.407, 1.551, 6.045], [8.664, 7.975, 12.681], [8.995, 6.344, 12.455], [0.943, 5.465, 8.192], [9.067, 4.085, 7.063], [7.719, 9.162, 9.012], [9.781, 1.599, 13.797], [0.387, 9.993, 7.594], [8.959, 9.454, 11.888], [3.178, 10.026, 15.094], [1.448, 0.438, 5.349], [8.767, 1.358, 11.382], [6.724, 6.913, 14.908], [7.754, 7.709, 8.283], [0.438, 2.806, 11.442], [8.077, 10.421, 8.049], [7.402, 4.659, 10.415], [2.526, 6.39, 13.614], [0.643, 8.482, 5.412], [5.111, 9.277, 5.973], [0.287, 9.986, 5.971], [4.492, 8.036, 6.856], [2.027, 2.975, 5.311], [0.948, 0.635, 8.595], [1.867, 4.512, 7.272], [2.784, 5.005, 14.488], [8.477, 9.654, 21.406], [1.177, 7.114, 14.095], [4.596, 9.647, 22.892], [8.863, 9.814, 19.086], [9.645, 1.295, 18.728], [3.482, 6.145, 19.322], [2.047, 2.099, 15.142], [4.567, 4.35, 18.7], [8.113, 1.235, 17.307], [8.123, 5.7, 15.606], [0.642, 0.892, 22.503], [2.437, 7.728, 18.434], [7.362, 0.905, 21.123], [9.456, 7.068, 16.576], [0.699, 6.356, 18.876], [5.894, 0.9, 22.517], [0.543, 7.975, 15.778], [3.234, 6.138, 21.412], [7.523, 1.517, 14.724], [1.787, 9.64, 22.931], [8.704, 5.887, 19.339], [4.596, 6.141, 22.894], [4.936, 9.882, 12.899], [1.789, 6.137, 22.931], [0.664, 8.692, 17.791], [7.042, 6.153, 22.945], [1.791, 2.638, 22.93], [8.628, 2.953, 19.323], [4.646, 4.397, 20.929], [0.644, 7.89, 22.508], [4.642, 0.895, 20.931], [0.643, 4.39, 22.507], [4.275, 0.639, 18.787], [6.175, 5.632, 18.889], [4.599, 2.649, 22.886], [2.139, 6.87, 16.592], [7.154, 9.938, 17.697], [9.507, 7.71, 18.613], [4.312, 7.97, 17.674], [5.601, 7.605, 19.029], [6.227, 3.268, 18.101], [10.382, 4.535, 18.7], [9.889, 0.904, 20.919], [3.697, 2.586, 19.289], [9.894, 7.898, 20.924], [4.646, 7.889, 20.934], [9.846, 9.653, 22.877], [5.893, 4.4, 22.519], [8.48, 6.153, 21.412], [2.88, 1.17, 17.236], [7.364, 7.901, 21.126], [7.042, 2.651, 22.939], [7.039, 9.651, 22.936], [7.427, 7.927, 18.129], [6.371, 2.365, 16.144], [0.06, 1.198, 16.883], [2.116, 0.89, 21.115], [9.848, 6.148, 22.885], [0.709, 2.604, 18.795], [8.478, 2.654, 21.408], [3.232, 9.641, 21.414], [3.049, 9.611, 19.304], [9.237, 0.54, 15.478], [7.81, 9.547, 15.837], [9.891, 4.402, 20.923], [2.12, 7.888, 21.122], [7.364, 4.406, 21.128], [2.116, 4.389, 21.117], [5.82, 9.694, 19.23], [9.85, 2.65, 22.879], [5.895, 7.897, 22.521], [3.232, 2.641, 21.409], [2.474, 5.172, 16.257], [5.072, 4.053, 13.318], [5.579, 1.686, 12.06], [7.202, 8.709, 14.148], [5.253, 5.541, 14.684], [7.536, 4.424, 18.663], [5.557, 0.681, 17.221], [8.802, 4.524, 17.317], [4.568, 1.966, 15.236], [1.435, 2.336, 17.015], [3.826, 7.332, 13.935], [10.48, 9.617, 14.967], [1.236, 4.15, 16.972], [3.579, 9.092, 13.642], [9.098, 5.675, 13.922], [4.031, 4.695, 16.837], [1.035, 1.542, 12.772], [3.463, 3.073, 13.848]]}, "structure_after_r2SCAN": {"cell_angstrom": [10.5, 10.5, 28.0], "elements": "Si O O O O Si O Si O O O O O O O O Si O O O O Si Si O Si Si Si Si O O O O O O O O O Si O O O Si Si O O O Si O Si Si Si Si O O Si O O O O O O O Si Si O O Si Si O Si O O Hf O O O Hf O O Hf O Hf Hf Hf O O O Hf Hf Hf O O O O O O O O O O O Hf O Hf Hf O O O Hf Hf O Hf O Hf O O O O O Hf Hf O O O O O Hf O O O O Hf Hf O Hf O O O O O O O Hf Hf Al O O Mg Mg Al O O O Al O O O Al O O Mg Mg", "tags": "111110011001101000000000011101110111111111001001100110110110101100000001212111111121211212121212122122221121111111212222212221112212211122221222111111111111111111", "positions_angstrom": [[1.325, 9.291, 11.085], [6.02, 3.706, 10.717], [7.968, 10.156, 12.88], [0.96, 7.845, 10.501], [4.161, 0.049, 10.349], [8.188, 0.898, 6.704], [1.486, 5.811, 5.055], [4.326, 0.43, 11.934], [10.241, 5.843, 11.525], [5.612, 6.841, 7.052], [10.018, 4.666, 8.314], [8.596, 3.58, 10.074], [6.348, 4.131, 15.399], [2.063, 1.444, 7.675], [8.71, 9.138, 10.29], [3.98, 1.221, 5.726], [5.26, 0.381, 6.297], [0.76, 6.857, 7.37], [5.217, 0.581, 7.898], [10.128, 4.132, 5.808], [8.543, 2.496, 7.031], [6.962, 6.324, 7.85], [1.515, 7.2, 5.964], [6.756, 0.891, 5.892], [4.861, 9.972, 9.006], [1.156, 6.303, 10.931], [9.661, 2.375, 10.517], [8.13, 1.492, 12.902], [9.312, 0.175, 5.73], [3.018, 1.228, 12.54], [7.662, 5.612, 11.569], [2.364, 5.943, 11.936], [3.102, 7.544, 6.178], [0.038, 9.856, 11.985], [7.435, 2.997, 12.77], [2.493, 9.096, 12.143], [6.252, 9.38, 9.602], [3.0, 0.829, 15.381], [1.555, 10.346, 9.887], [10.286, 1.632, 9.161], [6.721, 5.493, 9.19], [5.917, 3.064, 12.18], [1.259, 4.335, 5.768], [4.125, 8.691, 8.313], [1.615, 5.538, 9.616], [7.865, 5.227, 6.985], [2.407, 1.551, 6.045], [8.701, 7.83, 12.556], [8.929, 6.188, 12.375], [0.943, 5.465, 8.192], [9.067, 4.085, 7.063], [7.725, 9.163, 9.002], [9.558, 1.499, 13.769], [0.387, 9.993, 7.594], [8.984, 9.324, 11.858], [3.002, 9.792, 14.932], [1.448, 0.438, 5.349], [8.642, 1.325, 11.306], [6.571, 6.751, 14.572], [7.754, 7.709, 8.283], [0.357, 2.693, 11.514], [8.077, 10.421, 8.049], [7.338, 4.561, 10.354], [2.376, 6.217, 13.51], [0.643, 8.482, 5.412], [5.111, 9.277, 5.973], [0.287, 9.986, 5.971], [4.492, 8.036, 6.856], [2.027, 2.975, 5.311], [0.948, 0.635, 8.595], [1.867, 4.512, 7.272], [2.54, 4.782, 14.311], [8.221, 9.33, 21.188], [1.054, 7.016, 13.908], [4.34, 9.324, 22.675], [8.586, 9.499, 18.874], [9.386, 0.986, 18.512], [3.218, 5.828, 19.118], [1.76, 1.82, 14.874], [4.302, 4.03, 18.521], [7.852, 0.943, 17.122], [7.861, 5.51, 15.403], [0.386, 0.569, 22.285], [2.162, 7.401, 18.225], [7.106, 0.582, 20.905], [9.179, 6.818, 16.4], [0.425, 6.046, 18.67], [5.638, 0.576, 22.299], [0.264, 7.718, 15.596], [2.978, 5.814, 21.194], [7.242, 1.345, 14.532], [1.532, 9.316, 22.713], [8.433, 5.58, 19.12], [4.341, 5.818, 22.676], [4.924, 9.652, 12.89], [1.533, 5.814, 22.713], [0.401, 8.396, 17.602], [6.786, 5.83, 22.727], [1.536, 2.315, 22.712], [8.372, 2.657, 19.099], [4.391, 4.074, 20.711], [0.389, 7.567, 22.29], [4.387, 0.572, 20.713], [0.388, 4.067, 22.289], [3.989, 0.333, 18.551], [5.909, 5.335, 18.685], [4.344, 2.326, 22.668], [1.844, 6.547, 16.4], [6.863, 9.662, 17.464], [9.229, 7.42, 18.411], [4.042, 7.641, 17.445], [5.336, 7.306, 18.8], [5.978, 2.982, 17.904], [10.104, 4.228, 18.461], [9.634, 0.581, 20.702], [3.436, 2.263, 19.098], [9.638, 7.575, 20.706], [4.391, 7.566, 20.716], [9.591, 9.33, 22.66], [5.637, 4.077, 22.301], [8.224, 5.83, 21.194], [2.614, 0.946, 16.998], [7.109, 7.578, 20.908], [6.786, 2.328, 22.721], [6.783, 9.328, 22.718], [7.141, 7.634, 17.882], [6.089, 2.176, 15.944], [-0.205, 0.888, 16.681], [1.86, 0.567, 20.897], [9.592, 5.825, 22.667], [0.445, 2.309, 18.579], [8.222, 2.331, 21.19], [2.977, 9.318, 21.196], [2.769, 9.303, 19.08], [8.931, 0.28, 15.279], [7.449, 9.327, 15.591], [9.635, 4.078, 20.705], [1.864, 7.565, 20.904], [7.108, 4.083, 20.91], [1.86, 4.066, 20.899], [5.525, 9.39, 18.993], [9.594, 2.326, 22.662], [5.639, 7.574, 22.303], [2.976, 2.318, 21.191], [2.162, 4.852, 16.064], [4.864, 3.906, 13.067], [5.546, 1.497, 12.049], [6.786, 8.661, 13.835], [5.104, 5.445, 14.31], [7.274, 4.145, 18.438], [5.288, 0.439, 17.006], [8.512, 4.244, 17.082], [4.301, 1.79, 15.041], [1.135, 2.05, 16.793], [3.724, 7.088, 13.866], [10.193, 9.361, 14.817], [0.875, 3.846, 16.706], [3.49, 8.848, 13.533], [9.035, 5.529, 13.854], [3.63, 4.247, 16.723], [0.854, 1.382, 12.857], [3.278, 2.918, 13.629]]}, "run_times": ["melt and quench of 2 cells with the learned potential PET-MAD, 64 runs (162 atoms): 2,383 to 5,736 s each on 4 vCPUs (AMD EPYC, Intel Xeon).", "r²SCAN relaxation, 128 runs (162 atoms): 90 to 1,083 s each on 16 vCPUs (AMD EPYC, Intel Xeon).", "HSE06 single point, 4 runs (162 atoms): 473 to 665 s each on 16 vCPUs (AMD EPYC, Intel Xeon)."]}